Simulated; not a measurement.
{"formula": "BaSrCo2O6", "space_group": "P-6m2", "property": "lattice thermal conductivity", "of": {"temperature_K": 300}, "method": {"name": "harmonic phonons by finite displacements in r²SCAN+U", "program": "Our DFT code for the forces and phonopy 4.13 for the interpolation, with our own scripts for the force constants and sums", "known_error": "In our tests of r²SCAN, 11 of 136 crystals with a measured structure had an imaginary mode, and in 7 crystals whose lowest mode was at 20i to 73i cm⁻¹, VASP's lay within 9 cm⁻¹ of it."}, "notes": ["Its magnetic state has less symmetry than its space group, as has any distortion that comes with it, which can split modes, and where it makes two kinds of one named point, the softer is listed.", "The remaining notes are on the crystal's structure and ground state.", "In our tests on oxides, the gap in r²SCAN with a U missed measured ones by 0.5 eV on average, and was about as often too wide as too narrow.", "r²SCAN+U can choose the wrong magnetic order, or give one to a crystal that really has none."], "caution": "Some of these results are doubtful; see the notes after them.", "structure": {"cell": {"a": 5.547, "c": 4.736}, "sites": [["Ba", "1a", 0, 0, 0], ["Sr", "1d", "1/3", "2/3", 0.5], ["Co", "2i", "2/3", "1/3", 0.2496], ["O", "3j", 0.5153, 0.4847, 0], ["O", "3k", 0.8172, 0.1828, 0.5]], "relaxed_in": "r²SCAN+U (U = 2.3 eV on Co)", "starting_structure": "a calculated one from the Materials Project"}, "values": {"conductivity_W_per_m_K": null}, "ground_state": {"method": "r²SCAN+U", "program": "our DFT code", "energy_above_hull_meV_per_atom": 21, "magnetic_order": "ferromagnetic", "kind_of_order_is_decided_in_this_method": false}, "notes_on_the_results": {"notes": ["No conductivity was calculated, since the Boltzmann equation needs every phonon to be real.", "There are imaginary modes at 3 of the 6 wavevectors that were calculated. The lowest calculated mode is 147i cm⁻¹ at M. It has 100% of its kinetic energy on O, and moves the atoms mostly along c. O moves furthest. So the crystal would distort at 0 K, unless zero-point motion prevents it. Heat can make such a structure stable, which harmonic phonons can't show.", "Its d or f orbitals are ordered, and how its modes split depends on which of their states the search found.", "The remaining notes are on the crystal's structure and ground state.", "The magnetic order is undecided, since the lowest states are too close to rank with confidence."]}, "run_times": {"this_property": ["Our DFT code, r²SCAN+U single point (10 atoms, 256 k-points, spin-polarised): 46 s on 4 vCPUs (AMD EPYC).", "Our DFT code, r²SCAN+U single point, 82 runs (spin-polarised): from 23 s (10 atoms, 256 k-points) to 90 s (20 atoms, 128 k-points) on 16 vCPUs (AMD EPYC), summing to 72 min.", "Our DFT code, PBEsol+U single point, 5 runs (10 atoms, spin-polarised): from 6 s (48 k-points, light settings) to 18 s (384 k-points) on 4 vCPUs (AMD EPYC), summing to 57 s.", "Our DFT code, PBEsol+U search for the lowest filling of the orbitals, 2 runs (10 atoms, 3×3×3 k-mesh, spin-polarised, light settings): 7 to 47 s each on 4 vCPUs (AMD EPYC).", "Our DFT code, PBEsol+U relaxation (10 atoms, 126 k-points, spin-polarised, 7 steps): 28 s on 4 vCPUs (AMD EPYC).", "Our DFT code, PBEsol+U relaxation (10 atoms, 300 k-points, spin-polarised, 2 steps): 12 s on 16 vCPUs (AMD EPYC).", "Our DFT code, PBEsol+U single point with band energies (10 atoms, 300 k-points, bands at 188 k-points, spin-polarised): 18 s on 16 vCPUs (AMD EPYC).", "Our DFT code, PBEsol+U single point with band energies (10 atoms, 300 k-points, bands at 16 k-points, spin-polarised): 30 s on 4 vCPUs (AMD EPYC).", "Our DFT code, PBEsol+U DFPT permittivity and Born charges with their ground state (10 atoms, 300 k-points, 600-point k-mesh for the field's response in a reduced basis, 1,200-point k-mesh for the sum of the electric susceptibility, spin-polarised): 4.4 min on 16 vCPUs (AMD EPYC).", "phonopy, phonon spectrum and thermal properties from given force constants (10 atoms): 2 s on 4 vCPUs (Intel Xeon).", "phonopy, phonon density of states from given force constants (10 atoms): 2 s on 4 vCPUs (Intel Xeon).", "Together these used 21 vCPU-hours."]}}